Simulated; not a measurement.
{"formula": "ZnSnP14", "space_group": "Pnma", "property": "doping limits", "method": {"name": "r²SCAN supercells of the charged native defects, at one k-point, corrected for their size, and set against HSE06's band edges", "program": "VASP 6.6.1, with our DFT code for the band edges and the permittivity, and pydefect 0.10.1 for the correction", "known_error": "Where two crystals' limits differed by 0.75 eV or more, the one with the lower value had reached the higher measured carrier density in 26 of 26 p-type pairs, mostly against three oxides, and 36 of 47 n-type ones, and in wide gaps the limits can be too hopeful by 0.7 eV or more."}, "notes": ["A limit is the Fermi level at which the first of these native defects costs nothing, and says nothing of whether a dopant dissolves or is shallow.", "The remaining notes are on the crystal's structure and ground state.", "The gap in r²SCAN is typically 20 to 30% too narrow, by our tests."], "structure": {"cell": {"a": 12.928, "b": 9.809, "c": 10.717}, "sites": [["Zn", "4c", 0.1728, 0.25, -0.0061], ["Sn", "4c", 0.3252, 0.25, 0.5936], ["P", "4c", 0.0262, 0.25, 0.8453], ["P", "4c", 0.0951, 0.25, 0.3946], ["P", "4c", 0.3168, 0.25, 0.8468], ["P", "4c", 0.4516, 0.25, 0.2228], ["P", "8d", 0.0239, 0.5776, 0.8521], ["P", "8d", 0.0573, 0.0825, 0.7135], ["P", "8d", 0.0874, 0.5773, 0.4101], ["P", "8d", 0.1434, 0.0523, 0.1242], ["P", "8d", 0.1869, 0.0785, 0.3204]], "relaxed_in": "r²SCAN", "starting_structure": "a calculated one from the Materials Project"}, "values": {"host_band_gap_eV": 1.89, "p_type_limit_above_valence_band_eV": 0.22, "n_type_limit_below_conduction_band_eV": 0.43, "growth_for_these_limits": "the best for each doping"}, "ground_state": {"method": "r²SCAN", "program": "our DFT code", "energy_above_hull_meV_per_atom": 0, "magnetic_order": "none"}, "notes_on_the_results": {"notes": ["The limits are from vacancies of Zn, Sn and P; interstitial Zn, Sn and P; the antisites Zn on Sn, Zn on P, Sn on Zn, Sn on P, P on Zn and P on Sn. Of the sites of P, only three were calculated. Net charges are in brackets, with any spin. The elements' usual charges are no guide here, so each is taken with its electrons paired at growing charges of both signs, up to one that is too great for it, and beyond 4 only as far as its ions' full charges lead. Unpaired electrons are tried where one of those states has a level for them. A listed state needn't be the defect's stable one anywhere in the gap, and at a high charge may include carriers that the host traps beside it. A defect that rebuilds its bonds in a way that wasn't calculated may cost less, which would make a limit too hopeful. The supercell has 64 atoms, and its images lie 9.8 Å apart. There, at one mean-value k-point, away from Γ, VASP relaxed 189 defect structures with PBEsol, and then, with r²SCAN, each defect's best at each charge that it held. A relaxation stops, often at its first step in the second functional, once it is predicted to gain under 4 meV more in the first or 8 meV in the second, and that gain is counted. One that runs out of steps may have up to 50 meV left. The size correction (after Kumagai and Oba) uses a static permittivity of 9 to 29 by axis.", "Aligned by the mean electrostatic potential, HSE06's valence-band top lies 0.26 eV below r²SCAN's, and its conduction-band bottom 0.18 eV above r²SCAN's, whose gap is 1.45 eV with the supercell's settings. These values leave out spin–orbit coupling, which hardly changes the ground state's gap. The chemical potentials are bounded by the crystal's competing phases, calculated in our DFT code with r²SCAN at 0 K. Any lower form of its own formula is ignored.", "p-type limit: 0.22 eV, counted from the valence-band top into the gap. With the Fermi level there, Sn on Zn (2+) costs nothing. By HSE06's edges that is too near the edge to tell whether p-type doping is hindered. This is in the growth that favours p-type doping most, with chemical potentials, counted from the elements at 0 K, of −0.99 eV for Zn, −0.44 eV for Sn and 0.00 eV for P, in equilibrium with elemental P and solid ZnP₂ from the Materials Project.", "In that growth, with the Fermi level at the valence-band top, the formation energies, in the order in which the donors would pin it, are −0.43 eV for Sn on Zn (2+), −0.17 eV for P on Sn (+), −0.12 eV for interstitial Zn (2+), 0.31 eV for interstitial Sn (3+, spin 1/2), 0.48 eV for interstitial Sn (4+), 0.38 eV for interstitial Sn (2+), 0.77 eV for interstitial P (3+), 0.99 eV for P on Zn (3+), 1.05 eV for Zn on P (3+), 0.39 eV for Sn on Zn (+, spin 1/2), 1.06 eV for interstitial P (2+, spin 1/2), 1.58 eV for Zn on P (2+, spin 1/2), 0.79 eV for P on Zn (+), 0.83 eV for the P vacancy (+), 1.07 eV for interstitial P (+), 1.11 eV for Sn on P (+), 1.29 eV for interstitial Zn (+, spin 1/2) and 1.97 eV for Zn on P (+). Where a defect costs more at a greater charge, by these energies it never takes that charge with the Fermi level in the gap. For the P vacancy (3+) and Zn on P (5+) there is only a rough estimate from PBEsol, by which each would pin the Fermi level later. Sn on Zn (2+) has 4 P at 2.56 to 2.60 Å, where Zn had 4 P at 2.42 to 2.47 Å.", "n-type limit: 0.43 eV, counted from the conduction-band bottom into the gap. With the Fermi level there, the Zn vacancy (2−) costs nothing. This is in the growth that favours n-type doping most, with chemical potentials, counted from the elements at 0 K, of −0.93 eV for Zn, −0.05 eV for Sn and −0.03 eV for P, in equilibrium with solid SnP₂ (structure by analogy) and solid ZnP₂ from the Materials Project. The limit depends on how stable solid SnP₂ really is, for which only a predicted structure was used.", "In that growth, with the Fermi level at the conduction-band bottom, the formation energies, in the order in which the acceptors would pin it, are −0.86 eV for the Zn vacancy (2−), −0.29 eV for the Sn vacancy (2−), 0.06 eV for Sn on P (−), 0.60 eV for the P vacancy (3−), 1.13 eV for Zn on P (3−), 0.84 eV for the P vacancy (2−, spin 1/2), 0.53 eV for P on Zn (−), 1.08 eV for Zn on P (2−, spin 1/2), 0.54 eV for the Zn vacancy (−, spin 1/2), 1.69 eV for interstitial P (3−), 1.51 eV for interstitial Sn (2−), 0.77 eV for the Sn vacancy (−, spin 1/2), 0.86 eV for Zn on P (−), 3.50 eV for interstitial Sn (4−), 0.93 eV for interstitial P (−), 0.93 eV for the P vacancy (−), 1.04 eV for P on Sn (−), 3.23 eV for interstitial Sn (3−, spin 1/2), 3.01 eV for interstitial Zn (2−), 2.09 eV for interstitial Sn (−, spin 1/2) and 2.85 eV for interstitial Zn (−, spin 1/2). Where a defect costs more at a greater charge, by these energies it never takes that charge with the Fermi level in the gap. Around the Zn vacancy (2−), its 4 nearest P (at first 2.42 to 2.47 Å away) move about 0.05 Å outwards.", "The Zn vacancy (2+), the Sn vacancy (2+), interstitial Zn (4+), interstitial Zn (3+), Zn on Sn (2+), Zn on Sn (+), Sn on Zn (4+), Sn on Zn (3+), Sn on P (3+), Sn on P (2+), P on Zn (2+), P on Sn (3+) and P on Sn (2+) are left out, since each doesn't hold that charge here, and takes electrons from the valence band or from distant atoms. The Zn vacancy (4−), the Zn vacancy (3−), the Sn vacancy (4−), the Sn vacancy (3−), interstitial Zn (4−), interstitial Zn (3−), interstitial P (2−), Zn on Sn (2−), Zn on Sn (−), Sn on Zn (2−), Sn on Zn (−), Sn on P (3−), Sn on P (2−), P on Zn (3−), P on Zn (2−), P on Sn (3−) and P on Sn (2−) are left out, since each doesn't hold that charge here, and gives electrons to the conduction band or to distant atoms. Whether a defect holds a charge was tested only in PBEsol or r²SCAN, so a state that is left out might be held with the Fermi level between r²SCAN's band edge and HSE06's. The p-type limit lies beyond r²SCAN's own band edge, so such a state could pin the Fermi level sooner. A hole or an electron in a wide orbital that is made of a band's own states is taken to move with that band's edge from r²SCAN to HSE06. The formation energies above include that change, which is 0.18 eV for interstitial Zn (+, spin 1/2), 0.52 eV for interstitial Sn (4+), 0.26 eV for interstitial Sn (3+, spin 1/2), 0.52 eV for P on Zn (3+), 0.26 eV for the Zn vacancy (−, spin 1/2), 0.71 eV for interstitial Zn (2−), 0.53 eV for interstitial Zn (−, spin 1/2), 1.06 eV for interstitial Sn (4−), 0.89 eV for interstitial Sn (3−, spin 1/2), 0.35 eV for interstitial P (3−), 0.35 eV for Zn on P (3−) and 0.18 eV for Zn on P (2−, spin 1/2)."]}, "run_times": {"this_property": ["Our DFT code, r²SCAN single point (64 atoms, 8 k-points): 13 s on 16 vCPUs (AMD EPYC).", "Our DFT code, HSE06 single point with band energies (64 atoms, 4 k-points, bands at 1 k-point): 4.7 min on 32 vCPUs (AMD EPYC).", "Our DFT code, r²SCAN single point with band energies (64 atoms, 3×3×3 k-mesh, bands at 4 k-points): 23 s on 16 vCPUs (AMD EPYC).", "Our DFT code, r²SCAN DFPT Γ-point phonons, permittivity and Born charges with their ground state (64 atoms, 24 k-points, further k-points of its own for the field's response): 15 min on 16 vCPUs (AMD EPYC).", "Our DFT code, r²SCAN DFPT Γ-point phonons with their ground state (64 atoms, 72 k-points): 50 min on 16 vCPUs (AMD EPYC).", "pydefect, finite-size charge corrections, 228 runs: 2 to 4 s each on 4 vCPUs, summing to 11 min.", "Its runs, timed or not, include those on the perfect crystal, and any on an element, but not those behind its hull of competing phases."]}}